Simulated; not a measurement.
{"formula": "CdIn4Sb4Se", "space_group": "R3m", "property": "dielectric response", "method": {"name": "r²SCAN perturbation theory for the field, and r²SCAN+rVV10 finite displacements for the vibrations, at 0 K", "program": "dft", "known_error": "In our tests against measurements, in r²SCAN, electronic permittivities were typically 5% off (81 crystals)."}, "notes": ["Those differ slightly, which adds to the error of any difference between the runs, and can by itself fail a check."], "caution": "Some of these results are doubtful; see the notes after them.", "values": {"static_permittivity": null, "electronic_permittivity": null, "ionic_permittivity": null, "refractive_index": null, "principal_refractive_indices": null, "birefringence": null, "reflectance_below_the_gap": null, "electronic_polarisability_Å3_per_formula_unit": null, "static_permittivity_tensor": null, "electronic_permittivity_tensor": null, "born_charges_e": null, "infrared_active_frequencies_cm-1": null, "permittivity_that_each_adds": null, "other_optical_frequencies_cm-1": null, "highest_polar_longitudinal_frequency_cm-1": null}, "structure": {"cell": {"a": 4.57, "c": 55.59}, "sites": [["Cd", "3a", 0, 0, 0], ["In", "3a", 0, 0, 0.1983], ["In", "3a", 0, 0, 0.3957], ["In", "3a", 0, 0, 0.5997], ["In", "3a", 0, 0, 0.7968], ["Sb", "3a", 0, 0, 0.1473], ["Sb", "3a", 0, 0, 0.5487], ["Sb", "3a", 0, 0, 0.7458], ["Sb", "3a", 0, 0, 0.9501], ["Se", "3a", 0, 0, 0.3484]], "relaxed_in": "r²SCAN+rVV10", "starting_structure": "a calculated one, made by putting other elements into a structure from the Materials Project or the Crystallography Open Database and relaxing it with the learned potential PET-OMat"}, "ground_state": {"method": "r²SCAN+rVV10", "program": "dft", "energy_above_hull_meV_per_atom": 18, "magnetic_order": "none"}, "notes_on_the_results": {"notes": ["The numbers that follow are only as calculated, and are too unsure to count as results. In r²SCAN+rVV10 the gap is only 0.05 eV, which is too small for us to rely on the response to a field.", "Electronic permittivity ε∞, with the ions held: 16.28 in the plane of a and b and 12.73 along c, with a mean of 15.10. Well below the gap and above the vibrations, the mean gives a refractive index of 3.885, and the birefringence is 0.466, with the lower index for a field along c. The least direct gap is only 0.05 eV in r²SCAN, whose gaps are usually too narrow, so the electronic permittivity and the figures that follow from it may be too large. In our tests r²SCAN's ε∞ was 7% above measurement in GaAs, but 29% in Cu₂O, whose band edge has d states.", "Born charges in e, as means over directions, with their range over an element's sites: Cd +2.31, In +2.11 to +2.75, Sb −2.25 to −2.06, Se −2.99.", "Static permittivity, with the ions free and the cell held: 18.9 in the plane of a and b and 15.4 along c, with a mean of 17.8. Of the 2.65 that the ions add to the mean permittivity, 0.73 comes from the vibration at 130 cm⁻¹ (kinetic energy 66% Se and 34% Cd), 0.59 from that at 184 cm⁻¹ (50% In and 50% Sb) and 0.44 from that at 178 cm⁻¹ (50% In and 45% Sb). The polar vibrations' mean frequency, weighted by what each adds and taken over inverse squares, is 161 cm⁻¹. That leaves out those under 130 cm⁻¹, which together add only 0.10.", "Optical vibrations at Γ, without the longitudinal shift, run from 24 to 206 cm⁻¹, and number 27. The lowest optical vibration's kinetic energy is 46% In and 45% Sb, and the highest one's 54% Se and 42% In. With the field that a long polar wave brings, the highest frequency in any direction is 212 cm⁻¹.", "Spin–orbit coupling closes the gap in r²SCAN+rVV10, so these values, which leave it out, may be far off.", "The remaining notes are on the crystal's structure and ground state.", "In r²SCAN+rVV10, a gap as narrow as this crystal's is often half the real one, or less."]}, "run_times": {"this_property": ["r²SCAN+rVV10 finite-difference Γ-point phonons with their ground state (10 atoms, 128 k-points): 2.3 min on 16 vCPUs (AMD EPYC).", "r²SCAN DFPT permittivity and Born charges with their ground state (10 atoms, 128 k-points, 784-point k-mesh for the field's response in a reduced basis): 7.6 min on 16 vCPUs (AMD EPYC).", "r²SCAN DFPT permittivity and Born charges with their ground state (10 atoms, 578 k-points, 1,323-point k-mesh for the density and further k-points of its own for the field's response): 4.0 min on 16 vCPUs (AMD EPYC).", "Together these used 3.7 vCPU-hours."]}}